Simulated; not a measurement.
{"formula": "RhPt2Zn3", "space_group": "P4/mmm", "property": "electric field gradients and quadrupole couplings", "method": {"name": "r²SCAN", "program": "dft", "known_error": "These runs use's own PAW data, which differ from the ground state's."}, "notes": ["The gradients are for atoms at rest. Vzz is the tensor's principal value of largest size. A coupling is the size of eQVzz/h, for the isotope's tabulated quadrupole moment Q (Stone, IAEA, INDC(NDS)-0833, 2021). A site's number counts its element's sites in the structure's order.", "Spin–orbit coupling is left out, which can move the gradients at and beside Pt. In our tests it moved some heavy elements' by next to nothing, and Bi's in Bi₂Se₃ by over half.", "We haven't compared a gradient at Pt with measurement, so the known error doesn't cover it."], "caution": "Some of these results are doubtful; see the notes after them.", "structure": {"cell": {"a": 3.033, "c": 8.997}, "sites": [["Rh", "1a", 0, 0, 0], ["Pt", "2g", 0, 0, 0.3313], ["Zn", "1d", 0.5, 0.5, 0.5], ["Zn", "2h", 0.5, 0.5, 0.1584]], "relaxed_in": "r²SCAN", "starting_structure": "a calculated one from the Alexandria database"}, "values": {"sites": {"Rh": {"Vzz_1e21_V_per_m2": 1.53, "asymmetry": 0.0}, "Pt": {"Vzz_1e21_V_per_m2": -5.7, "asymmetry": 0.0, "Vzz_axis": "along c"}, "Zn1": {"Vzz_1e21_V_per_m2": 0.37, "asymmetry": 0.0, "isotope": "67Zn", "quadrupole_coupling_size_MHz": 1.09, "highest_NQR_line_MHz": 0.328}, "Zn2": {"Vzz_1e21_V_per_m2": 0.29, "asymmetry": 0.0, "isotope": "67Zn", "quadrupole_coupling_size_MHz": 0.848, "highest_NQR_line_MHz": 0.254}}}, "ground_state": {"method": "r²SCAN", "program": "dft", "energy_above_hull_meV_per_atom": 22, "magnetic_order": "none"}, "notes_on_the_results": {"notes": ["By Löwdin's projections in the DFT code, Pt's d orbitals hold 9.34 electrons, and dxy + dx²−y² − (dxz + dyz)/2 − dz² is 0.00, with z along the axis of Vzz. These counts move charge from anions to cations, so they compare only between sites with like neighbours, and to about 0.03 electron. A positive imbalance makes Vzz more positive, but uneven p orbitals, which aren't counted, often outweigh it.", "The gradient at Pt is what is left of large parts that cancel.", "At Rh, Zn1 and Zn2, a coarser mesh of k-points may change the gradient by up to a quarter, or by 0.04 × 10²¹ V/m² where it is small."]}, "run_times": {"this_property": ["r²SCAN single point with electric field gradients (6 atoms, 4,704 k-points): 27 s on 4 vCPUs (Intel Xeon).", "r²SCAN single point with electric field gradients on a coarser k-mesh as a check (6 atoms, 2,250 k-points): 31 s on 4 vCPUs (Intel Xeon).", "r²SCAN single point (6 atoms, 1,024 k-points): 15 s on 4 vCPUs (AMD EPYC).", "Together these used 4.9 vCPU-minutes."]}}